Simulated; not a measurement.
{"formula": "Ta5NbRu4", "space_group": "C2/m", "property": "optical response and colour of a metal", "method": {"name": "r²SCAN", "program": "dft", "known_error": "In our tests on 21 metals, its reflectance near 633 nm missed the measured one by 4 percentage points in the median, but by 19 to 28 in copper, TiN and AuAl₂, and in an earlier test by 38 in VN."}, "notes": ["The spectrum is that of independent particles, without local fields or spin–orbit coupling. The free electrons' damping isn't calculated, but taken as 0.1 eV. The transitions between bands are smeared by 0.1 eV, and their lifetimes, which would smooth peaks and dips, are left out.", "A reflectance is a flat surface's at normal incidence, and the colour is that of its mirror reflection in daylight. They and ε are means over polarisations. The film is free-standing and has that mean ε, and the sunlight is AM1.5G. The sphere is far smaller than the wavelength, and a value for a range is a mean over photon energy.", "The lowest plasmon is taken as the first energy at which ε₁ rises through zero with an ε₂ under 2, or under 5 if that zero is sharp. The strongest peak of energy loss can lie far higher. Over 8 eV ε₁ often grazes zero, so the plasmon can be many eV wide, and another zero could have counted. Its energy hasn't been tested against measurement."], "structure": {"cell": {"a": 13.55, "b": 4.497, "c": 5.477, "beta": 105.66}, "sites": [["Ta", "2a", 0, 0, 0], ["Ta", "4i", 0.1997, 0, 0.2981], ["Ta", "4i", 0.401, 0, 0.1016], ["Nb", "2c", 0, 0, 0.5], ["Ru", "4i", 0.2038, 0, 0.8017], ["Ru", "4i", 0.3962, 0, 0.5907]], "relaxed_in": "r²SCAN", "starting_structure": "a calculated one from the Alexandria database"}, "values": {"unscreened_plasma_energy_of_free_electrons_eV": 3.61, "least_unscreened_plasma_energy_over_polarisations_eV": 2.92, "polarisation_of_plasmon_and_onset": "in the direction in which the crystal conducts best", "lowest_plasmon_eV": 15.96, "interband_onset_eV": null, "reflectance_percent": {"450 nm": 59, "550 nm": 60, "633 nm": 60, "650 nm": 60}, "permittivity_at_633_nm": {"ε1": 4.2, "ε2": 33}, "interband_ε2": {"0.5 eV": 83, "0.75 eV": 46, "1 eV": 41, "1.25 eV": 41, "1.5 eV": 39, "2 eV": 32, "3 eV": 25, "5 eV": 15}, "colour_CIELAB": {"L*": 82, "a*": 0, "b*": 0, "C*": 0}, "sunlight_absorbed_by_an_opaque_piece_percent": 38, "daylight_through_a_10_nm_film_percent": 13, "width_of_hyperbolic_range_eV": 0.0, "absorption_of_a_small_sphere_in_water_um2_per_um3": {"400 to 700 nm": 8.8, "700 to 1350 nm": 3.2}, "mean_interband_ε2_from_800_to_2500_nm": 46}, "ground_state": {"method": "r²SCAN", "program": "dft", "energy_above_hull_meV_per_atom": 55, "magnetic_order": "none"}, "notes_on_the_results": {"notes": ["The free electrons' plasma energy is 3.61 eV (4.3 along c, 3.4 along b and 2.9 perpendicular to the bc plane). The plasmon is given for light polarised in the direction in which the crystal conducts best. That polarisation's ε₁ first rises through zero at 0.91 eV, but with an ε₂ of 41 that is too damped to count as a plasmon. The lowest zero that is sharp, or has little loss, is the plasmon at 15.96 eV.", "For light polarised in the direction in which the crystal conducts best, the ε₂ of the transitions between bands is already over 1 at 0.3 eV, the lowest energy that is looked at, so no onset is given. A clear window, in which it stays under 1 just above the plasmon, is looked for only where the plasmon lies under 5 eV.", "At 633 nm, depending on the polarisation, the reflectance runs from 58 to 61%, a contrast of 3 points.", "The absorption of a small sphere of it in water has no strong, clear peak between 0.5 and 5 eV, but rises to 37 μm² per μm³ by 5 eV. The sphere's plasmon needs ε₁ near −3.5 and a small ε₂.", "From 2.60 eV to 3.11 eV, ε₁ is negative for one polarisation and positive for another, and that is the widest of several such stretches. But to count as hyperbolic it has to be larger in size than ε₂ in both, and no such range is 0.05 eV wide. Within that stretch it comes nearest at 2.76 eV, where ε is −3.3 + 30i along b and 1.2 + 25i at 7° from c."]}, "run_times": {"this_property": ["r²SCAN single point with independent-particle optics (10 atoms, 392 k-points, 196-point k-mesh for the optics, 171 bands, k·p interpolation between the k-points): 41 s on 16 vCPUs (AMD EPYC)."]}}